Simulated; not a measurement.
{"formula": "TiRhGa5", "space_group": "P4/mmm", "property": "Bader charges", "method": {"name": "r²SCAN, with Bader's analysis of the density", "program": "our DFT code", "known_error": "In our tests on over 100 crystals, our DFT code's and VASP's mean charges of an element differed by 0.01 e in the median, and by about 0.3 e at most, in perchlorates, where our DFT code's match a calculation with all the electrons."}, "notes": ["Sites are numbered by element in the order of the structure's list, and are given only where an element's atoms differ by 0.05 e or more.", "A Bader charge is not an oxidation state: in a salt it's usually smaller, and in an alloy it also counts how the atoms share the space.", "Our own script averages the atoms' charges, and gives any maximum of the density on a bond between two like atoms of a non-metal or metalloid to those atoms.", "Electrons between the atoms, as in an electride, count as an atom's unless the density has a maximum there."], "structure": {"cell": {"a": 4.132, "c": 6.538}, "sites": [["Ti", "1a", 0, 0, 0], ["Rh", "1b", 0, 0, 0.5], ["Ga", "1c", 0.5, 0.5, 0], ["Ga", "4i", 0, 0.5, 0.286]], "relaxed_in": "r²SCAN", "starting_structure": "a calculated one from the Alexandria database"}, "values": {"mean_charges_e": {"Ti": 1.22, "Rh": -1.04, "Ga": -0.04}, "charges_of_unlike_sites_e": {"Ga1": -0.43, "Ga2": 0.06}, "mean_basin_volumes_Å3": {"Ti": 11.3, "Rh": 18.8, "Ga": 16.3}}, "ground_state": {"method": "r²SCAN", "program": "our DFT code", "energy_above_hull_meV_per_atom": 19, "magnetic_order": "none"}, "run_times": {"this_property": ["Our DFT code, r²SCAN single point with Bader charges (7 atoms, 810 k-points): 18 s on 4 vCPUs (AMD EPYC)."]}}